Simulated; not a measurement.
{"formula": "HfV2B4", "space_group": "Immm", "property": "orbital make-up of the electronic states", "method": {"name": "r²SCAN, with Löwdin's projections of the states", "program": "our DFT code", "known_error": "In our tests on 61 crystals, our DFT code and VASP agreed within 0.05 eV on a centre and 1 point on a share nine times in ten, but another choice of orbitals often changes a share by 10 to 60% of itself, and typically moves a centre by 0.1 eV, or by 0.3 for an early metal's d and 0.7 for a metal's p."}, "notes": ["Our DFT code projects the states on free atoms' orbitals, made orthogonal by Löwdin's method, and our own script averages over energy, so counts and shares are approximate.", "A shell's centre is the mean energy of the middle 80% of its filled states, over all its element's atoms, and its marks are the means around their 10% and 90% points. Its count includes its share of the bonds, so a formally empty shell has one too.", "Energies are from the Fermi level, and states are counted down to −17 eV. A shell may have gaps between its marks, so its centre is a mean and needn't be a level. Weight in a distant band can pull a mark far out, and the centre too.", "Densities of states are of both spins, and are converged to about 5%, except beside narrow peaks and in dips. Those at the Fermi level are averaged over about 0.1 eV, so beside a steep edge they take in its tail.", "The rest of the states lies in shells that aren't named, such as most elements' outer s, or in no orbital, as between the atoms. Most metals' empty p shells aren't projected on, so their neighbours' counts and shares take in part of that weight.", "These states are calculated without spin–orbit coupling, which would split Hf 5d."], "structure": {"cell": {"a": 3.053, "b": 3.211, "c": 13.476}, "sites": [["Hf", "2a", 0, 0, 0], ["V", "4j", 0.5, 0, 0.189], ["B", "4i", 0, 0, 0.4294], ["B", "4j", 0.5, 0, 0.3593]], "relaxed_in": "r²SCAN", "starting_structure": "a calculated one from the Alexandria database"}, "values": {"filled_shells": {"Hf 5d": {"electrons_per_atom": 3.1, "centre_eV": -4.33, "lower_mark_eV": -10.1, "upper_mark_eV": -1.2}, "V 3d": {"electrons_per_atom": 3.8, "centre_eV": -2.37, "lower_mark_eV": -5.5, "upper_mark_eV": -0.6}, "B 2p": {"electrons_per_atom": 2.6, "centre_eV": -4.68, "lower_mark_eV": -9.2, "upper_mark_eV": -2.3}}, "states_at_the_fermi_level_per_eV_per_atom": 0.19, "mean_states_per_eV_per_atom_in_ranges_from_the_fermi_level": {"−1.5 to 0 eV": 0.29, "−0.3 to 0 eV": 0.22, "0 to 0.3 eV": 0.25, "0 to 1.5 eV": 0.48}, "shares_at_the_fermi_level_percent": {"V 3d": 75, "B 2p": 13, "Hf 5d": 10, "the rest": 2}, "states_at_the_fermi_level_per_eV_per_atom_of_its_element": {"Hf 5d": 0.13, "V 3d": 0.49, "B 2p": 0.043}}, "ground_state": {"method": "r²SCAN", "program": "our DFT code", "energy_above_hull_meV_per_atom": 93, "magnetic_order": "none"}, "notes_on_the_results": {"notes": ["Within 1.5 eV of the Fermi level the density of states, per eV and atom and averaged over about 0.1 eV, is highest (1.07) at the upper end of that range. Within 1.5 eV of the Fermi level it is lowest (0.19) at −0.05 eV."]}, "run_times": {"this_property": ["Our DFT code, r²SCAN single point with density of states (7 atoms, 12×12×12 k-mesh, 22×22×22 k-mesh for the density of states): 26 s on 16 vCPUs (AMD EPYC)."]}}